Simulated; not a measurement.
{"material": "AlN with In on 33.3% of the cation sites, as a (0001) film at -1% biaxial strain", "wanted": "its permittivity, stiffness and piezoelectric constants", "series": ["AlN with 16 X on cation sites, in a cell of 48 formula units, as a film at -1% strain: the element X changes", "AlN with n In on cation sites, in a cell of 48 formula units, as a film at -1% strain: the number n changes", "AlN with 16 In on cation sites, in a cell of 48 formula units, as a film: the strain changes"], "method": "Plane-wave PAW DFT in our DFT code, at 0 K, in a neutral periodic cell of 48 formula units, Al32In16N48, with a smooth cutoff centred at 570 eV (510 in HSE06). Structures were searched with the learned potential PET-MAD, and relaxed on the forces of r²SCAN+rVV10. The cations are in one fixed quasi-random arrangement. The film is a bulk cell with no surfaces, whose plane is held at this strain from the same composition's stress-free wurtzite phase (positive is tensile). Its height is free. Values in r²SCAN, PBEsol and LDA are each relaxed again in that functional, on its own lattice. Gaps are between the last filled and the first empty level on four k-points that include Γ, after a search for lower electronic states, and HSE06's are on the r²SCAN+rVV10 structures. Optical permittivities and Born charges are by perturbation theory, on k-points that our DFT code refines. The ions' harmonic response, the stiffness and the Berry phases are by finite differences on the k-point (¼, ¼, ¼).", "definitions": "Permittivities are relative and at fixed strain, stiffnesses are at fixed field, and piezoelectric constants are the proper ones. All are those of one domain, with no part from moving walls, hopping defects or a change of phase. Axis 3 is c, from a cation to the anion that it bonds along c, and the tensors are averaged about it. d33f = e33/C33 and e31f = e31 − e33·C13/C33 are a clamped film's, kt² = e33²/(e33² + ε₀·ε33·C33), and the sound speed is the longitudinal one at open circuit. Stiffnesses are the slopes of the stress in the strained state, and C13 is that of σ3. The effective polar frequency is that at which one vibration with all the Born charges' strength would give the ions' part of the permittivity. The shifts are means along axis 3, for a field or a strain along it, and linearity is tested only there. Coordinations are Hoppe's effective ones.", "known_errors": ["Mean errors of r²SCAN+rVV10 against measurements at room temperature, with marks that were set beforehand: undoped wurtzites' stiffness, 5% on 15 values (mark 10%); undoped wurtzites' piezoelectric constants, 17% on 6 values (mark 20%); undoped wurtzites' static permittivity, 8% on 5 values (mark 15%); AlScN's stiffness, 5% on 14 values (mark 10%) and 8% on 6 changes with doping (mark 50%); AlScN's piezoelectric constants e, 10% on 11 values (mark 20%) and 22% on 2 changes with doping (mark 50%); AlScN's piezoelectric constants d, 13% on 7 values (mark 30%); d33 in wurtzite alloys other than AlScN, 57% on 4 values (mark 30%), which misses; their gain in d33, 37% on 6 changes with doping (mark 50%); AlN alloys' coupling, 36% on 7 values (mark 30%) and 65% on 2 changes with doping (mark 50%), which misses; AlN alloys' sound speed, 6% on 5 values (mark 7%) and 20% on 3 changes with doping (mark 50%); AlN alloys' static permittivity, 19% on 8 values (mark 20%); wurtzites' optical permittivity, 12% on 11 values (mark 10%) and 37% on 5 changes with doping (mark 50%), which misses.", "For AlN and its alloys alone, the sizes were off by these amounts: static permittivity −35 to +15% (9 values); constants e −13 to +24% (14 values); constants d −22 to +28% (9 values); coupling −4 to +94% (7 values); stiffness −16 to +14% (19 values); optical permittivity −6 to −3% (3 values).", "Most alloys' measured values are films' or resonators', and laboratories differ by up to about half, so that error may not all be the method's. Strained films, GaN's piezoelectric constants and hosts other than AlN, GaN and ZnO weren't checked against measurements.", "Against denser k-meshes, in three alloys, the semilocal permittivities, stiffnesses and e33 moved by 0.2% at most, and the shears' e by under 2%.", "In 8 polar cells VASP, along our DFT code's patterns of shifts, differed on average by 12.6% in the ions' part of ε33, 1.2% in e33 and 0.3% in C33.", "In 12 nitride alloys, the standard deviation between two or three quasi-random arrangements was 0 to 8% in e33, 1 to 12% in d33f and 0 to 5% in ε33."], "phases": {"wurtzite": {"static_permittivity_33": {"r²SCAN+rVV10": 10.23, "r²SCAN": 10.29, "PBEsol": 10.92, "LDA": 10.54}, "static_permittivity_11": {"r²SCAN+rVV10": 8.9, "r²SCAN": 8.93, "PBEsol": 9.5, "LDA": 9.22}, "optical_permittivity_33": {"r²SCAN+rVV10": 5.23, "r²SCAN": 5.21, "PBEsol": 5.74, "LDA": 5.58}, "optical_permittivity_11": {"r²SCAN+rVV10": 4.97, "r²SCAN": 4.95, "PBEsol": 5.43, "LDA": 5.29}, "e33_C_per_m2": {"r²SCAN+rVV10": 1.15, "r²SCAN": 1.1, "PBEsol": 1.14, "LDA": 1.19}, "e31_C_per_m2": {"r²SCAN+rVV10": -0.66, "r²SCAN": -0.64, "PBEsol": -0.67, "LDA": -0.69}, "e15_C_per_m2": {"r²SCAN+rVV10": -0.46, "r²SCAN": -0.43, "PBEsol": -0.46, "LDA": -0.48}, "d33f_pm_per_V": {"r²SCAN+rVV10": 3.23, "r²SCAN": 3.11, "PBEsol": 3.39, "LDA": 3.36}, "e31f_C_per_m2": {"r²SCAN+rVV10": -1.01, "r²SCAN": -0.96, "PBEsol": -1.02, "LDA": -1.06}, "thickness_coupling_kt2_percent": {"r²SCAN+rVV10": 3.9, "r²SCAN": 3.6, "PBEsol": 3.9, "LDA": 4.1}, "C33_GPa": {"r²SCAN+rVV10": 356, "r²SCAN": 354, "PBEsol": 336, "LDA": 355}, "C11_GPa": {"r²SCAN+rVV10": 342, "r²SCAN": 340, "PBEsol": 320, "LDA": 336}, "C12_GPa": {"r²SCAN+rVV10": 143, "r²SCAN": 139, "PBEsol": 136, "LDA": 144}, "C13_GPa": {"r²SCAN+rVV10": 108, "r²SCAN": 105, "PBEsol": 104, "LDA": 111}, "C44_GPa": {"r²SCAN+rVV10": 86, "r²SCAN": 87, "PBEsol": 79, "LDA": 82}, "sound_speed_along_c_km_per_s": {"r²SCAN+rVV10": 8.63, "r²SCAN": 8.61, "PBEsol": 8.41, "LDA": 8.55}, "gap_eV": {"r²SCAN+rVV10": 2.46, "r²SCAN": 2.47, "PBEsol": 1.98, "LDA": 2.15, "HSE06": 3.25}, "lattice_constants_A": {"r²SCAN+rVV10": [3.209, 5.258], "r²SCAN": [3.215, 5.266], "PBEsol": [3.214, 5.27], "LDA": [3.187, 5.229]}, "what_explains_them_in_r²SCAN+rVV10": {"c_over_a": 1.638, "mean_u": 0.3767, "least_and_most_buckling_of_a_column_A": [0.47, 0.77], "volume_per_cation_site_A3": 23.45, "density_g_per_cm3": 4.976, "by_element": {"Al": {"coordination": 4.0, "bond_A": 1.899, "bader_charge_e": 2.49, "born_charge_11_33_e": [2.57, 2.7], "shift_against_N_pm_per_MV_per_cm": 0.21, "shift_against_N_pm_per_percent_of_strain": 0.66}, "In": {"coordination": 4.0, "bond_A": 2.118, "bader_charge_e": 1.55, "born_charge_11_33_e": [2.69, 2.87], "shift_against_N_pm_per_MV_per_cm": 0.29, "shift_against_N_pm_per_percent_of_strain": 1.46}, "N": {"coordination": 3.7, "bond_A": 1.942, "bader_charge_e": -2.18, "born_charge_11_33_e": [-2.61, -2.76]}}, "mean_stress_in_the_plane_GPa": -4.0, "effective_polar_frequency_11_33_per_cm": [600, 561], "ions'_part_of_the_permittivity_33": {"linear": 5.0, "between fields of ±1 MV/cm": 5.0}, "with_the_ions_clamped": {"e33_C_per_m2": -0.64, "C33_GPa": 440}, "ions'_part_of_e33_C_per_m2": {"linear": 1.79, "between strains of ±0.5%": 1.79}}}}, "changes": {"from": "AlN with In on 33.3% of the cation sites, as a (0001) film at 0% biaxial strain", "the wurtzite phase's static permittivity along c": {"r²SCAN+rVV10": -0.2, "r²SCAN": -0.2, "PBEsol": -0.22, "LDA": -0.21, "methods_agree_on_the_sign": "yes"}, "the wurtzite phase's e33, in C/m²": {"r²SCAN+rVV10": -0.16, "r²SCAN": -0.16, "PBEsol": -0.16, "LDA": -0.16, "methods_agree_on_the_sign": "yes"}, "the wurtzite phase's d33 with its plane clamped, in pm/V": {"r²SCAN+rVV10": -0.7, "r²SCAN": -0.68, "PBEsol": -0.75, "LDA": -0.72, "methods_agree_on_the_sign": "yes"}, "the wurtzite phase's thickness coupling kt², in %": {"r²SCAN+rVV10": -1.4, "r²SCAN": -1.3, "PBEsol": -1.3, "LDA": -1.4, "methods_agree_on_the_sign": "yes"}, "the wurtzite phase's C33, in GPa": {"r²SCAN+rVV10": 23, "r²SCAN": 23, "PBEsol": 22, "LDA": 23, "methods_agree_on_the_sign": "yes"}}, "r²SCAN+rVV10_structure_of_the_wurtzite_phase": {"cell_A": [[9.628, 0.0, 0.0], [0.0, 11.117, 0.0], [0.0, 0.0, 10.516]], "fractional_positions": {"Al": "0.9978 0.0098 0.9964; 0.1628 0.2462 0.9992; 0.9968 0.1604 0.2461; 0.9933 0.0079 0.4997; 0.1551 0.2511 0.5005; 0.9944 0.1678 0.7482; 0.1580 0.4126 0.7507; 0.9951 0.6736 0.2612; 0.1584 0.9257 0.2528; 0.9909 0.4979 0.5099; 0.9924 0.6667 0.7433; 0.1568 0.9208 0.7502; 0.3312 0.1673 0.2567; 0.5060 0.4108 0.2510; 0.5094 0.2499 0.4895; 0.3354 0.4948 0.0017; 0.5041 0.7452 0.9948; 0.5065 0.9205 0.2565; 0.5132 0.7525 0.5057; 0.5078 0.9131 0.7441; 0.8322 0.2469 0.9912; 0.6713 0.1622 0.2576; 0.6742 0.9991 0.4993; 0.8335 0.2478 0.5034; 0.6737 0.1623 0.7391; 0.8325 0.4138 0.7452; 0.6633 0.4997 0.9941; 0.8383 0.9221 0.2580; 0.6737 0.5009 0.5055; 0.8315 0.7519 0.5045; 0.6738 0.6689 0.7456; 0.8378 0.9199 0.7410", "In": "0.1630 0.4106 0.2507; 0.9956 0.4925 0.9929; 0.1585 0.7539 0.0036; 0.1598 0.7554 0.4989; 0.3357 0.9942 0.0070; 0.5055 0.2524 0.0095; 0.3373 0.0024 0.4950; 0.3307 0.1655 0.7444; 0.5071 0.4133 0.7485; 0.3386 0.6710 0.2438; 0.3360 0.4944 0.4980; 0.3335 0.6718 0.7548; 0.6696 0.9991 0.0015; 0.8304 0.4105 0.2554; 0.8303 0.7548 0.9987; 0.6670 0.6681 0.2543", "N": "0.9967 0.0014 0.1832; 0.1635 0.2301 0.1820; 0.9940 0.1688 0.4330; 0.1444 0.4120 0.4508; 0.9991 0.0067 0.6824; 0.1463 0.2545 0.6816; 0.9986 0.1721 0.9338; 0.1810 0.4051 0.9352; 0.9963 0.5201 0.1921; 0.1502 0.7625 0.2083; 0.9803 0.6564 0.4413; 0.1464 0.9331 0.4291; 0.9967 0.4996 0.6934; 0.1469 0.7597 0.7004; 0.9957 0.6632 0.9174; 0.1497 0.9300 0.9290; 0.3354 0.0000 0.2147; 0.5035 0.2432 0.2130; 0.3299 0.1895 0.4378; 0.5239 0.4124 0.4327; 0.3331 0.9786 0.6973; 0.5176 0.2382 0.6688; 0.3229 0.1722 0.9448; 0.4993 0.4293 0.9462; 0.3486 0.4873 0.1835; 0.5068 0.7732 0.1716; 0.3528 0.6782 0.4470; 0.5217 0.9097 0.4360; 0.3163 0.4908 0.6965; 0.5186 0.7544 0.6840; 0.3426 0.6585 0.9592; 0.5031 0.8988 0.9224; 0.6706 0.0008 0.2064; 0.8320 0.2322 0.1773; 0.6735 0.1631 0.4393; 0.8316 0.4122 0.4585; 0.6704 0.9985 0.6835; 0.8340 0.2488 0.6856; 0.6775 0.1715 0.9191; 0.8129 0.4057 0.9285; 0.6540 0.4928 0.1742; 0.8465 0.7638 0.2012; 0.6706 0.6647 0.4564; 0.8367 0.9170 0.4426; 0.6840 0.5090 0.6839; 0.8340 0.7547 0.6870; 0.6559 0.6581 0.9285; 0.8507 0.9285 0.9201"}}, "run_times": ["one phase's search with PET-MAD, and its r²SCAN+rVV10 relaxations in our DFT code (96 atoms): 189 s on 4 vCPUs (AMD EPYC).", "one phase's search with PET-MAD, and its r²SCAN+rVV10 relaxations in our DFT code (96 atoms): 113 s on 8 vCPUs (AMD EPYC).", "one phase's r²SCAN+rVV10 relaxations in our DFT code as a clamped film, with starts and steps from PET-MAD (96 atoms): 171 s on 8 vCPUs (AMD EPYC).", "r²SCAN+rVV10 relaxations and responses to fields and strains, for 1 phase, in our DFT code (96 atoms): 53 s on one H200.", "the phases relaxed again in r²SCAN, in our DFT code, with steps from PET-MAD (96 atoms): 94 s on 8 vCPUs (AMD EPYC).", "r²SCAN relaxations and responses to fields and strains, for 1 phase, in our DFT code (96 atoms): 32 s on one H200.", "the phases relaxed again in PBEsol, in our DFT code, with steps from PET-MAD (96 atoms): 68 s on 8 vCPUs (AMD EPYC).", "PBEsol relaxations and responses to fields and strains, for 1 phase, in our DFT code (96 atoms): 30 s on one H200.", "the phases relaxed again in LDA, in our DFT code, with steps from PET-MAD (96 atoms): 189 s on 8 vCPUs (AMD EPYC).", "LDA relaxations and responses to fields and strains, for 1 phase, in our DFT code (96 atoms): 26 s on one H200.", "HSE06 single points in our DFT code, with a search for lower electronic states (96 atoms): 10 s on one H200."]}